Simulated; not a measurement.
{"formula": "SrPtUO6", "space_group": "P-31c", "property": "Bader charges", "method": {"name": "r²SCAN, with Bader's analysis of the density", "program": "our DFT code", "known_error": "In our tests on over 100 crystals, our DFT code's and VASP's mean charges of an element differed by 0.01 e in the median, and by about 0.3 e at most, in perchlorates, where our DFT code's match a calculation with all the electrons."}, "notes": ["A Bader charge is not an oxidation state: in a salt it's usually smaller, and in an alloy it also counts how the atoms share the space.", "Our own script averages the atoms' charges, and gives any maximum of the density on a bond between two like atoms of a non-metal or metalloid to those atoms.", "The values leave out spin–orbit coupling.", "The remaining notes are on the crystal's structure and ground state.", "Where empty 5f levels set the gap, that in r²SCAN can be far narrower than a hybrid functional's, and we haven't tested it against measurement.", "With spin–orbit coupling a gap in r²SCAN is usually too narrow, so it needn't be nearer the real one than the gap without."], "structure": {"cell": {"a": 5.351, "c": 11.024}, "sites": [["Sr", "2b", 0, 0, 0], ["Pt", "2c", "1/3", "2/3", 0.25], ["U", "2d", "2/3", "1/3", 0.25], ["O", "12i", 0.0104, 0.3643, 0.1472]], "relaxed_in": "r²SCAN", "starting_structure": "a calculated one from the Alexandria database"}, "values": {"mean_charges_e": {"Sr": 1.7, "Pt": 1.6, "U": 2.95, "O": -1.04}, "mean_basin_volumes_Å3": {"Sr": 17.8, "Pt": 12.6, "U": 14.4, "O": 15.3}}, "ground_state": {"method": "r²SCAN", "program": "our DFT code", "energy_above_hull_meV_per_atom": 69, "magnetic_order": "none"}, "run_times": {"this_property": ["Our DFT code, r²SCAN single point with Bader charges (18 atoms, 196 k-points): 40 s on 4 vCPUs (Intel Xeon)."]}}